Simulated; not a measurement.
{"reaction": "Ti(OtBu)4 + H2S → Ti(OtBu)3(SH) + tBuOH", "what": "Exchange of OtBu in tetrakis(tert-butoxo)titanium with H2S, in the gas", "ligands": {"OtBu": "tert-butoxo", "SH": "sulfanyl"}, "about": "Each species is calculated as one uncharged molecule in vacuum, in its lowest form found, whatever its form in a real solid, liquid or vapour. Molecules are chosen to fill series, and some have never been made.", "series": ["Exchange of OtBu in M(OtBu)4 with H2S, in the gas", "Exchange of X in TiX4 with H2S, in the gas", "Exchange of OtBu in Ti(OtBu)4 with a co-reactant, in the gas"], "method": {"program": "The DFT code, in Gaussian basis sets, with all electrons and scalar relativity (X2C).", "structures": "Shapes, conformers and spins were searched with the learned potential OrbMol-v2. The lowest few of each spin were then relaxed in PBE0-D3(BJ), which also gave the harmonic vibrations. That used x2c-TZVPPall on C and H, and the energies' basis on other atoms.", "energies": "Single points on those structures, each with a search for lower electronic states, in x2c-TZVPPall (quadruple zeta from K on) with added diffuse functions, and with no counterpoise correction. Open shells are unrestricted, and so is a singlet where that lowers it. Each species has the spin that is lowest in ωB97M-V, which is the main method. ωB97M(2) is a double hybrid.", "thermal_terms": "An ideal gas at 1 bar, of rigid rotors with PBE0-D3(BJ)'s unscaled harmonic vibrations. The entropy of modes under about 100 cm⁻¹ is damped by Grimme's formula. Only one conformer counts, so entropies and free energies of floppy molecules are rough. All the methods share these terms, and the spin–orbit shift.", "charges_and_bond_orders": "Intrinsic charges and spin populations come from the DFT code's own form of intrinsic atomic orbitals, and bond orders are Wiberg–Mayer indices in similar orbitals.", "spin_orbit_coupling": "Only degenerate radicals' first-order lowering is counted, from their PBE0 orbitals, or for a free atom from the DFT code's built-in PBE atom."}, "check_against_measurements": "This reaction counts as unchecked, as the check had too few cases like it. On 30 measured exchange enthalpies (nearly all the mean, per ligand, of replacing all of a centre's halides, methyls or hydrides with HF or water), ωB97M-V is off by a mean of 5 kJ/mol (11%), and passes the marks that were set beforehand.", "check_of_the_search": "Of 139 random reactions that were searched again, with 2.5 times the effort and other random starts, 0 of 263 species and 2 of 32 saddles came out over 4 kJ/mol lower. The largest fall in a barrier was 41 kJ/mol (13%). The reaction enthalpies moved by a mean of 0.1 kJ/mol (0.04%). That leaves out 1 whose repeat hadn't ended.", "products_less_reactants": {"enthalpy_at_298_K_kJ_per_mol": {"ωB97M-V": 38.5, "PBE0-D3(BJ)": 30.7, "r²SCAN-D4": 34.0, "ωB97M(2)": 34.5}, "agreement": "The 4 values agree on its sign. They span 8 kJ/mol, or 20% of ωB97M-V's.", "its_parts_kJ_per_mol": {"ωB97M-V electronic energy": 30.4, "spin–orbit shift": 0.0, "PBE0-D3(BJ) zero-point energy": 10.5, "heating to 298 K": -2.4}, "PBE0-D3(BJ)_entropy_at_298_K_J_per_mol_K": 43, "ωB97M-V_Gibbs_energy_at_1_bar_kJ_per_mol": {"298 K": 26, "500 K": 15, "700 K": 3}, "D3(BJ)_dispersion's_part_of_PBE0's_value_kJ_per_mol": 11.3}, "barrier": {"path": "One step, in the reactant's spin, in which one molecule of the co-reactant binds to the centre, and passes a hydrogen to the leaving ligand's donor atom. No other mechanism was searched, and one may be faster. Any complex of the two reactants isn't calculated here. Where a Lewis acid meets a base such as NH3 or H2O, the barrier from their complex can be higher by 100 kJ/mol or more.", "search": "It's the lowest found in 48 tries with the learned potential OrbMol-v2, refined in PBE0-D3(BJ). Only the potential's own saddle, which lies close by, was followed downhill to both sides.", "check_against_measurements": "This kind of step is unchecked, as the check had no such case. A check on 9 measured activation energies (of β-hydride elimination from alkyls of B, Al and Ga, and of the decay of SiH4, Si2H6 and GeH4) missed its marks, as only 5 gave a saddle in PBE0. With ωB97M-V added for such saddles, 9 of the same cases give one, and ωB97M-V is off by a mean of 10 kJ/mol (6.3%), and most on Si2H6, whose saddle lies under its products. Its changes between like molecules are 83% off, and too few are clear for a verdict.", "notes": ["In enthalpy the saddle lies below the separate products, so parting those takes more than this barrier."], "from_the_separate_reactants_to_the_saddle_without_tunnelling": {"enthalpy_at_298_K_kJ_per_mol": {"ωB97M-V": 35.2, "PBE0-D3(BJ)": 22.3, "r²SCAN-D4": 20.3, "ωB97M(2)": 32.6}, "agreement": "The 4 values agree on its sign. They span 15 kJ/mol, or 42% of ωB97M-V's.", "its_parts_kJ_per_mol": {"ωB97M-V electronic energy": 37.6, "spin–orbit shift": 0.0, "PBE0-D3(BJ) zero-point energy": 1.6, "heating to 298 K": -4.0}, "PBE0-D3(BJ)_entropy_at_298_K_J_per_mol_K": -173, "ωB97M-V_Gibbs_energy_at_1_bar_kJ_per_mol": {"298 K": 87, "500 K": 122, "700 K": 156}, "D3(BJ)_dispersion's_part_of_PBE0's_value_kJ_per_mol": -23.2}, "saddle_in_PBE0-D3(BJ)": {"imaginary_wavenumber_cm⁻¹": 762, "breaking": [{"bond": "S–H", "length_Å": 1.629, "order": 0.5}, {"bond": "Ti–O", "length_Å": 1.968, "order": 0.53}], "forming": [{"bond": "O–H", "length_Å": 1.197, "order": 0.4}, {"bond": "Ti–S", "length_Å": 2.98, "order": 0.21}], "moving_hydrogen's_intrinsic_charge_e": 0.25, "centre's_intrinsic_charge_e": 1.47, "atoms_Å": "Ti 0.000 0.000 0.000; C 2.698 -3.140 0.239; C 2.228 -1.880 0.951; C 3.358 -0.869 1.072; C 1.664 -2.221 2.323; O 1.194 -1.314 0.169; H 3.491 -3.631 0.807; H 1.870 -3.840 0.123; H 3.084 -2.898 -0.752; H 4.174 -1.272 1.674; H 3.749 -0.615 0.086; H 2.993 0.044 1.544; H 0.845 -2.936 2.230; H 2.434 -2.661 2.959; H 1.288 -1.319 2.807; C -1.847 -3.166 -0.005; C -2.434 -1.867 0.526; C -3.762 -1.556 -0.147; C -2.593 -1.921 2.038; O -1.552 -0.811 0.217; H -2.499 -4.008 0.234; H -1.732 -3.115 -1.089; H -0.866 -3.347 0.435; H -4.151 -0.602 0.211; H -3.631 -1.491 -1.228; H -4.496 -2.336 0.067; H -2.992 -0.976 2.408; H -1.628 -2.100 2.514; H -3.276 -2.723 2.325; C 0.432 3.451 1.736; C 0.135 2.073 2.307; C -1.329 1.950 2.697; C 1.040 1.774 3.493; O 0.423 1.117 1.302; H 1.474 3.510 1.417; H 0.255 4.221 2.489; H -0.210 3.647 0.878; H -1.530 0.954 3.096; H -1.960 2.112 1.823; H -1.584 2.687 3.461; H 0.837 0.777 3.888; H 0.873 2.500 4.292; H 2.089 1.824 3.196; C 2.380 -0.349 -2.942; C 0.880 -0.145 -3.049; C 0.157 -1.476 -3.175; C 0.539 0.773 -4.211; O 0.443 0.510 -1.848; H 2.764 -0.835 -3.841; H 2.613 -0.976 -2.081; H 2.885 0.611 -2.822; H 0.395 -2.120 -2.327; H -0.923 -1.319 -3.205; H 0.455 -1.989 -4.092; H 1.032 1.739 -4.091; H 0.869 0.329 -5.151; H -0.537 0.944 -4.266; S -1.612 2.212 -1.179; H -0.441 1.317 -1.872; H -2.587 1.343 -1.482"}}, "rates": {"method": "Transition-state theory for this one path, with no tunnelling or recrossing, for a free precursor molecule in 100 Pa of the co-reactant. It's capped where the step or its reverse would outrun the collisions of hard spheres 5 Å across. Where the two bind by over about 90 kJ/mol, most of the precursor can be held as their complex, and reacts more slowly than this. It's the forward rate alone, in the high-pressure limit, so a small molecule at a reactor's pressure can be far slower, and a surface far faster. The rates aren't checked against measurements, and an error of 10 kJ/mol changes one 8-fold at 300 °C. The methods share their entropies, whose error can be tenfold too, and isn't in the spread.", "200 °C": {"log10_of_the_rate_per_s": {"ωB97M-V": -2.9, "PBE0-D3(BJ)": -1.5, "r²SCAN-D4": -1.3, "ωB97M(2)": -2.6}, "spread_across_methods_in_powers_of_ten": 1.6, "in_ωB97M-V": {"set_by": "the saddle", "ΔH_kJ_per_mol": 36, "log10_of_the_prefactor_of_exp(−ΔH/RT)_per_s": 1.1}}, "300 °C": {"log10_of_the_rate_per_s": {"ωB97M-V": -2.1, "PBE0-D3(BJ)": -1.0, "r²SCAN-D4": -0.8, "ωB97M(2)": -1.9}, "spread_across_methods_in_powers_of_ten": 1.4, "in_ωB97M-V": {"set_by": "the saddle", "ΔH_kJ_per_mol": 37, "log10_of_the_prefactor_of_exp(−ΔH/RT)_per_s": 1.2}}, "400 °C": {"log10_of_the_rate_per_s": {"ωB97M-V": -1.6, "PBE0-D3(BJ)": -0.6, "r²SCAN-D4": -0.4, "ωB97M(2)": -1.4}, "spread_across_methods_in_powers_of_ten": 1.2, "in_ωB97M-V": {"set_by": "the saddle", "ΔH_kJ_per_mol": 38, "log10_of_the_prefactor_of_exp(−ΔH/RT)_per_s": 1.4}}}, "species": [{"species": "Ti(OtBu)4", "name": "tetrakis(tert-butoxo)titanium", "formula": "C16H36O4Ti", "spin": "singlet", "starts_relaxed": {"by the learned potential": 48, "by DFT, until clearly higher": 2}, "in_PBE0-D3(BJ)": {"bonds_to_the_centre": [{"ligand": "OtBu", "count": 3, "distances_Å": {"Ti–O": 1.784}, "bond_order": 0.99, "relaxed_force_constant_N_per_m": 359, "ligand's_intrinsic_charge_e": -0.36}, {"ligand": "OtBu", "count": 1, "distances_Å": {"Ti–O": 1.801}, "bond_order": 0.95, "relaxed_force_constant_N_per_m": 336, "ligand's_intrinsic_charge_e": -0.38}], "angles_degrees": {"O–Ti–O": [108, 109, 110, 111]}, "centre's_charge_e": {"intrinsic": 1.48, "Bader": 2.32}, "dipole_moment_D": 1.62, "highest_filled_level_eV": -7.27, "orbital_gap_eV": 6.83, "zero_point_energy_kJ_per_mol": 1320.4, "entropy_at_298_K_J_per_mol_K": 778, "strongest_harmonic_infrared_bands_[cm⁻¹,km/mol]": [[1038, 605], [1048, 558], [1052, 402], [1215, 763], [3135, 497]], "atoms_Å": "Ti 0.000 0.000 0.000; C 2.161 -3.072 0.700; C 2.250 -1.683 1.317; C 3.409 -0.900 0.715; C 2.390 -1.777 2.829; O 1.049 -0.998 1.042; H 3.067 -3.646 0.899; H 1.310 -3.615 1.116; H 2.029 -2.996 -0.381; H 4.359 -1.404 0.902; H 3.273 -0.797 -0.363; H 3.454 0.100 1.150; H 1.535 -2.307 3.254; H 3.301 -2.311 3.103; H 2.428 -0.779 3.268; C -1.904 -3.122 -0.678; C -2.394 -1.944 0.153; C -3.822 -1.579 -0.224; C -2.292 -2.261 1.638; O -1.581 -0.828 -0.130; H -2.516 -4.008 -0.498; H -1.952 -2.881 -1.741; H -0.870 -3.360 -0.422; H -4.152 -0.713 0.353; H -3.879 -1.326 -1.284; H -4.502 -2.409 -0.026; H -2.638 -1.413 2.230; H -1.255 -2.468 1.907; H -2.900 -3.132 1.892; C -1.002 3.628 1.712; C -0.336 2.285 1.979; C -1.200 1.434 2.900; C 1.049 2.481 2.579; O -0.191 1.631 0.738; H -0.392 4.217 1.025; H -1.129 4.191 2.638; H -1.982 3.476 1.258; H -0.723 0.468 3.081; H -2.176 1.259 2.442; H -1.352 1.927 3.862; H 1.527 1.513 2.740; H 0.991 3.003 3.537; H 1.673 3.066 1.901; C 1.172 -1.611 -3.117; C 0.744 -0.156 -2.986; C -0.656 0.044 -3.550; C 1.740 0.760 -3.682; O 0.735 0.193 -1.620; H 1.207 -1.915 -4.165; H 0.469 -2.261 -2.593; H 2.164 -1.752 -2.685; H -1.372 -0.580 -3.012; H -0.961 1.086 -3.439; H -0.690 -0.218 -4.609; H 2.734 0.630 -3.252; H 1.791 0.540 -4.750; H 1.444 1.802 -3.554"}}, {"species": "H2S", "name": "hydrogen sulfide", "formula": "H2S", "smiles": "S", "spin": "singlet"}, {"species": "Ti(OtBu)3(SH)", "name": "tris(tert-butoxo)(sulfanyl)titanium", "formula": "C12H28O3STi", "spin": "singlet", "starts_relaxed": {"by the learned potential": 48, "by DFT, until clearly higher": 2}, "in_PBE0-D3(BJ)": {"bonds_to_the_centre": [{"ligand": "OtBu", "count": 3, "distances_Å": {"Ti–O": 1.773}, "bond_order": 1.03, "relaxed_force_constant_N_per_m": 376, "ligand's_intrinsic_charge_e": -0.33}, {"ligand": "SH", "count": 1, "distances_Å": {"Ti–S": 2.34}, "bond_order": 0.9, "relaxed_force_constant_N_per_m": 174, "ligand's_intrinsic_charge_e": -0.41}], "angles_degrees": {"O–Ti–O": [108, 111, 112], "O–Ti–S": [105, 110, 111]}, "centre's_charge_e": {"intrinsic": 1.37, "Bader": 2.21}, "dipole_moment_D": 3.91, "highest_filled_level_eV": -6.61, "orbital_gap_eV": 5.6, "zero_point_energy_kJ_per_mol": 1014.5, "entropy_at_298_K_J_per_mol_K": 703, "strongest_harmonic_infrared_bands_[cm⁻¹,km/mol]": [[1046, 681], [1052, 444], [1211, 464], [1241, 137], [3138, 262]], "atoms_Å": "Ti 0.000 0.000 0.000; C 0.296 2.362 3.011; C 1.206 2.181 1.805; C 0.976 3.283 0.782; C 2.666 2.128 2.226; O 0.895 0.937 1.210; H -0.750 2.360 2.698; H 0.447 1.549 3.724; H 0.505 3.307 3.515; H 1.602 3.117 -0.096; H 1.219 4.260 1.204; H -0.068 3.292 0.463; H 2.825 1.314 2.936; H 3.301 1.958 1.356; H 2.966 3.065 2.699; C -3.090 2.018 -1.780; C -2.840 0.981 -0.696; C -3.389 -0.378 -1.101; C -3.428 1.431 0.633; O -1.438 0.873 -0.534; H -2.624 1.703 -2.715; H -2.664 2.979 -1.489; H -4.160 2.147 -1.949; H -4.471 -0.333 -1.234; H -3.161 -1.122 -0.336; H -2.937 -0.702 -2.039; H -3.214 0.696 1.411; H -4.511 1.547 0.556; H -2.999 2.389 0.933; C -0.971 -3.758 1.427; C -0.443 -2.398 1.855; C -1.370 -1.753 2.876; C 0.970 -2.510 2.407; O -0.412 -1.577 0.703; H -1.016 -4.440 2.278; H -1.973 -3.660 1.007; H -0.321 -4.191 0.666; H -1.000 -0.764 3.149; H -1.435 -2.361 3.780; H -2.374 -1.648 2.460; H 1.352 -1.521 2.665; H 1.631 -2.953 1.660; H 0.989 -3.136 3.300; S 1.294 -0.245 -1.934; H 2.243 -0.961 -1.306"}}, {"species": "tBuOH", "name": "tert-butanol", "formula": "C4H10O", "smiles": "CC(C)(C)O", "spin": "singlet"}], "run_times": ["search over shapes, conformers and spins, with the learned potential OrbMol-v2, 4 runs (3 to 57 atoms): 17 to 836 s each on 4 vCPUs (AMD EPYC).", "PBE0-D3(BJ) relaxations and vibrations, in the DFT code (57 atoms): 736 s on 32 vCPUs (AMD EPYC).", "single points in four functionals, with PBE0's charges and bond orders, in the DFT code, 2 runs (57 to 60 atoms): 264 to 566 s each on 32 vCPUs (AMD EPYC).", "PBE0-D3(BJ) relaxations and vibrations, in the DFT code, 2 runs (3 to 15 atoms): 8 to 30 s each on 4 vCPUs (AMD EPYC).", "single points in four functionals, with PBE0's charges and bond orders, in the DFT code, 2 runs (3 to 15 atoms): 10 to 38 s each on 4 vCPUs (AMD EPYC).", "PBE0-D3(BJ) relaxations and vibrations, in the DFT code (45 atoms): 936 s on 16 vCPUs (AMD EPYC).", "single points in four functionals, with PBE0's charges and bond orders, in the DFT code (45 atoms): 392 s on 16 vCPUs (AMD EPYC).", "search for the saddle point, with the learned potential OrbMol-v2 (60 atoms): 4,007 s on 4 vCPUs (AMD EPYC).", "PBE0-D3(BJ) saddle search and vibrations, in the DFT code (60 atoms): 822 s on 32 vCPUs (AMD EPYC)."]}